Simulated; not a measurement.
{"formula": "Sr2LuCrO6", "space_group": "C2/m", "property": "orbital make-up of the electronic states", "method": {"name": "r²SCAN+U (U = 1 eV on Cr), with Löwdin's projections of the states", "program": "our DFT code", "known_error": "In our tests on eleven compounds of Cr to Ni, VASP's U, which acts on other orbitals than our DFT code's, gave the d states 1 to 9 points more of the valence edge, in one made the lowest empty state another band's, and moved the d states' centre up by up to 0.4 eV and the anion's p down by up to 0.6 in the five where those were compared, while another choice of orbitals often changes a share by 10 to 60% of itself."}, "notes": ["Our DFT code projects the states on free atoms' orbitals, made orthogonal by Löwdin's method, and our own script averages over energy, so counts and shares are approximate.", "A shell's centre is the mean energy of the middle 80% of its filled states, over all its element's atoms, and its marks are the means around their 10% and 90% points. Its count includes its share of the bonds, so a formally empty shell has one too.", "What a shell has below the lowest energy that is counted, as in the 2s bands of N, O and F, is left out, so its count can be short.", "Energies are from the valence-band top, and states are counted down to −12 eV. A shell may have gaps between its marks, so its centre is a mean and needn't be a level. Weight in a distant band can pull a mark far out, and the centre too.", "The U lowers the filled states of the shell that it acts on and raises the empty ones, so these figures depend on its size.", "The shares of the highest filled and the lowest empty state are means over any states that are degenerate with them. Those within 0.3 eV can differ, since a flatter band nearby can outweigh that state.", "The rest of the states lies in shells that aren't named, such as most elements' outer s, or in no orbital, as between the atoms. Most metals' empty p shells aren't projected on, so their neighbours' counts and shares take in part of that weight.", "The empty d shell of Sr is projected on for the shares, and not for the counts.", "The d shells of Sr and Lu are wide enough to take in part of the neighbours' states, so their weight in the filled states can be too high.", "r²SCAN puts Lu's filled 4f levels too high, so their centre is too shallow, and their share of the highest filled states can be too high.", "These states are calculated without spin–orbit coupling, which would split Lu 4f.", "The remaining notes are on the crystal's structure and ground state.", "r²SCAN+U can choose the wrong magnetic order, or give one to a crystal that really has none.", "With a U, an order of the d orbitals can distort a crystal far more than it really does."], "caution": "The crystal's structure or ground state is in some doubt; see the notes after the results.", "structure": {"cell": {"a": 9.684, "b": 5.676, "c": 5.712, "beta": 125.81}, "sites": [["Sr", "4i", 0.2479, 0, 0.7423], ["Lu", "2a", 0, 0, 0], ["Cr", "2d", 0, 0.5, 0.5], ["O", "4i", 0.2732, 0, 0.2144], ["O", "8j", 0.0316, 0.2643, 0.2988]], "relaxed_in": "r²SCAN+U (U = 1 eV on Cr)", "starting_structure": "a calculated one from the Alexandria database"}, "values": {"filled_shells": {"Lu 5d": {"electrons_per_atom": 1.4, "centre_eV": -3.03, "lower_mark_eV": -4.7, "upper_mark_eV": -1.3}, "Lu 4f": {"electrons_per_atom": 14.0, "centre_eV": -1.99, "lower_mark_eV": -2.4, "upper_mark_eV": -1.3}, "Cr 3d": {"electrons_per_atom": 3.8, "centre_eV": -3.92, "lower_mark_eV": -5.0, "upper_mark_eV": -0.8}, "O 2p": {"electrons_per_atom": 5.0, "centre_eV": -2.49, "lower_mark_eV": -4.5, "upper_mark_eV": -0.7}}, "shares_within_0.3_eV_of_the_valence_band_top_percent": {"O 2p": 51, "Cr 3d": 38, "Lu 4f": 3, "Sr 4d": 3, "Lu 5d": 1, "the rest": 4}, "shares_within_0.3_eV_of_the_conduction_band_bottom_percent": {"Cr 3d": 59, "O 2p": 30, "Lu 5d": 4, "Sr 4d": 3, "Lu 4f": 1, "the rest": 3}, "shares_of_the_highest_filled_state_percent": {"O 2p": 51, "Cr 3d": 41, "Sr 4d": 4, "Lu 4f": 1, "the rest": 3}, "shares_of_the_lowest_empty_state_percent": {"Cr 3d": 61, "O 2p": 26, "Lu 5d": 7, "Sr 4d": 2, "the rest": 3}, "other_spins_edge_below_the_valence_band_top_eV": 0.35, "other_spins_edge_above_the_conduction_band_bottom_eV": 0.96, "top_and_bottom_have_opposite_spins": false}, "ground_state": {"method": "r²SCAN+U", "program": "our DFT code", "energy_above_hull_meV_per_atom": 92, "magnetic_order": "ferromagnetic"}, "notes_on_the_results": {"notes": ["The remaining notes are on the crystal's structure and ground state.", "The crystal's relaxation began in space group Fm-3m with 10 atoms in the primitive cell, and didn't keep that symmetry.", "The electrons with a U may settle in several states, and this is the lowest that a search found in this cell.", "In our tests on oxides of tetravalent or pentavalent Cr, so narrow a gap in r²SCAN with a U was typically a quarter of HSE06's. So it may be several times too narrow, though the only one that we could set against measurement was too wide."]}, "run_times": {"this_property": ["Our DFT code, r²SCAN+U single point with density of states, 2 runs (40 atoms, 6×6×6 k-mesh, 12×12×12 k-mesh for the density of states, spin-polarised): 27 to 35 min each on 16 vCPUs (Intel Xeon).", "Of these, the runs added for the analysis of the shells (methods run: r²SCAN+U) used 7.3 vCPU-hours.", "Of these, the runs added for the analysis of the band edges (methods run: r²SCAN+U) used 9.3 vCPU-hours.", "A calculation may also rest on runs that weren't added for it."]}}